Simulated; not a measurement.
{"formula": "TlV5S8", "space_group": "Cm", "property": "band gap and magnetic moments under pressure", "method": {"name": "r²SCAN, from cells of slightly less and more volume with the shape and atoms relaxed, at 0 K", "program": "dft", "known_error": "In our tests of r²SCAN on nine mostly stiff crystals without moments, the gap's dE/d ln V was on average 1.0 eV from the measured one and its dE/dP 7 meV per GPa, though a soft crystal's error per GPa can be many times that, and those tests say nothing of a magnet's slopes."}, "notes": ["The slopes leave out spin–orbit coupling, which can change them.", "The remaining notes are on the crystal's structure and ground state.", "r²SCAN can choose the wrong magnetic order, or give one to a crystal that really has none."], "caution": "Some of these results are doubtful; see the notes after them.", "structure": {"cell": {"a": 17.69, "b": 3.495, "c": 8.598, "beta": 105.21}, "sites": [["Tl", "2a", 0, 0, 0], ["V", "2a", 0.1534, 0, 0.4715], ["V", "2a", 0.2067, 0, 0.8414], ["V", "2a", 0.4902, 0, 0.4981], ["V", "2a", 0.7841, 0, 0.1401], ["V", "2a", 0.8462, 0, 0.5097], ["S", "2a", 0.0718, 0, 0.6522], ["S", "2a", 0.2595, 0, 0.3322], ["S", "2a", 0.3328, 0, 0.0032], ["S", "2a", 0.4116, 0, 0.6785], ["S", "2a", 0.58, 0, 0.3169], ["S", "2a", 0.6586, 0, 0.9797], ["S", "2a", 0.7372, 0, 0.6525], ["S", "2a", 0.9214, 0, 0.3272]], "relaxed_in": "r²SCAN", "starting_structure": "a calculated one from the Materials Project"}, "values": {"gap_slope_with_pressure_meV_per_GPa": -7.1, "gap_slope_with_log_volume_eV": 0.46, "least_direct_gap_slope_with_log_volume_eV": -0.3, "log_moment_slope_with_log_volume": 0.47, "hydrostatic_bulk_modulus_GPa": 65.1}, "ground_state": {"method": "r²SCAN", "program": "dft", "energy_above_hull_meV_per_atom": 0, "band_gap_eV": 0.29, "band_gap_with_spin_orbit_eV": 0.28, "magnetic_order": "ferrimagnetic"}, "notes_on_the_results": {"notes": ["With 1% less and more volume (steps of 0.01 in ln V), and the shape and atoms relaxed, in the same magnetic order, the pressure changes by +0.67 and −0.64 GPa, which is a bulk modulus of 65.1 GPa. Each 1% of volume changes a by 0.36%, b by 0.27% and c by 0.42%, and the angles too.", "The r²SCAN gap changes by −5 meV when squeezed and by +4 meV when stretched, so dE/d ln V is 0.46 eV and dE/dP is −7.1 meV per GPa.", "The least direct gap changes by +3 meV when squeezed and by −3 meV when stretched, so its dE/d ln V is −0.30 eV and its dE/dP is 4.7 meV per GPa.", "The integral of the spin density's size, which is 0.78 μB per atom, changes by −0.48% when squeezed and by +0.46% when stretched, so d ln m/d ln V is 0.47. The net moment doesn't change.", "A slope of under 1 eV in the volume is within the method's error, so even its sign is unsure.", "The remaining notes are on the crystal's structure and ground state.", "The crystal's relaxation began in space group C2/m with 14 atoms in the primitive cell, and didn't keep that symmetry.", "Against the structure on which the magnetic orders were first compared, the lowest one's relaxation shifts atoms by up to 0.13 Å.", "Calculated moments can open a gap as narrow as this crystal's in one that is really a metal, as r²SCAN's do in TaSe₂, though a real gap may also be wider."]}, "run_times": {"this_property": ["r²SCAN relaxation in a fixed cell, 7 runs (14 atoms, 192 k-points, spin-polarised): from 33 s (1 step) to 83 s (5 steps) on 16 vCPUs, summing to 7.1 min.", "r²SCAN single point with band energies, 3 runs (14 atoms, 192 k-points, bands at 160 k-points, spin-polarised): 43 to 53 s each on 16 vCPUs (AMD EPYC), summing to 2.4 min.", "Together these used 2.5 vCPU-hours."]}}